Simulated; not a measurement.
{"formula": "SmMgIn", "space_group": "P-62m", "property": "plasma frequency and Fermi velocity", "method": {"name": "r²SCAN", "program": "Our DFT code and BoltzTraP2 26.3.1", "known_error": "In our tests on 28 metals, its plasma frequencies missed the measured ones by 13% in the median and were mostly too high, most of all in the magnets Fe and FeSn, at 1.7 and 2.6 times the measured."}, "notes": ["BoltzTraP2 interpolated the bands from 495 irreducible k-points. The sums over the Fermi surface are at 300 K, without spin–orbit coupling. The plasma frequency is Drude's, unscreened. All electrons are taken to have one mean free path λ, which isn't calculated. Correlations that make electrons heavier are left out.", "The remaining notes are on the crystal's structure and ground state.", "Sm is calculated as trivalent, with its 4f electrons held in the core, so their moment and levels are left out. Its PAW file is pslibrary's, regenerated with an added f projector that was set by agreement with VASP."], "caution": "The crystal's structure or ground state is in some doubt; see the notes after the results.", "structure": {"cell": {"a": 7.62, "c": 4.721}, "sites": [["Sm", "3f", 0.4319, 0, 0], ["Mg", "3g", 0.7588, 0, 0.5], ["In", "1a", 0, 0, 0], ["In", "2d", "1/3", "2/3", 0.5]], "relaxed_in": "r²SCAN", "starting_structure": "a measured one from the Crystallography Open Database"}, "values": {"plasma_frequency_eV": 1.5, "rms_fermi_velocity_1e5_m_per_s": 4.3, "resistivity_times_mean_free_path_1e-16_ohm_m2": 101, "lowest_plasma_frequency_eV": 1.09, "highest_plasma_frequency_eV": 2.08, "resistivity_times_mean_free_path_along_best_axis_1e-16_ohm_m2": 54.4, "resistivity_times_mean_free_path_along_worst_axis_1e-16_ohm_m2": 175}, "ground_state": {"method": "r²SCAN", "program": "our DFT code", "energy_above_hull_meV_per_atom": 0, "magnetic_order_without_4f_moments": "none"}, "notes_on_the_results": {"notes": ["The plasma frequency is 1.09 eV in the ab plane and 2.08 along c, with a root mean square of 1.50. On their own k-mesh, these sums have 0.12 states per eV and atom at the Fermi level.", "The resistivity times λ is 175 × 10⁻¹⁶ Ω m² in the ab plane and 54.4 along c, with a harmonic mean of 101.", "The remaining notes are on the crystal's structure and ground state.", "Learned potentials relaxed some other structures of this formula and put them higher, and DFT didn't calculate them, so one may still be lower."]}, "run_times": {"this_property": ["Our DFT code, r²SCAN single point with band energies (9 atoms, 225 k-points, bands at 42 k-points): 24 s on 4 vCPUs (AMD EPYC).", "Our DFT code, r²SCAN single point with band energies, 6 runs (9 atoms, 225 k-points): from 12 s (bands at 96 k-points) to 25 s (bands at 495 k-points) on 16 vCPUs (AMD EPYC), summing to 1.8 min.", "BoltzTraP2, band interpolation and Boltzmann transport, 4 runs (9 atoms, 6 bands): from 3 s (42 irreducible k-points) to 6 s (495 irreducible k-points) on 4 vCPUs (AMD EPYC), summing to 16 s.", "Together these used 32 vCPU-minutes."]}}